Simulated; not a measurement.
{"formula": "Pd6Zn5In", "space_group": "Cmmm", "property": "plasma frequency and Fermi velocity", "method": {"name": "r²SCAN", "program": "The DFT code and BoltzTraP2 26.3.1", "known_error": "In our tests on 28 metals, its plasma frequencies missed the measured ones by 13% in the median and were mostly too high, most of all in the magnets Fe and FeSn, at 1.7 and 2.6 times the measured."}, "notes": ["BoltzTraP2 interpolated the bands from 1367 irreducible k-points. The sums over the Fermi surface are at 300 K, without spin–orbit coupling. The plasma frequency is Drude's, unscreened. All electrons are taken to have one mean free path λ, which isn't calculated. Correlations that make electrons heavier are left out."], "values": {"plasma_frequency_eV": 6.83, "rms_fermi_velocity_1e5_m_per_s": 10.7, "resistivity_times_mean_free_path_1e-16_ohm_m2": 12.0, "lowest_plasma_frequency_eV": 5.96, "highest_plasma_frequency_eV": 8.26, "resistivity_times_mean_free_path_along_best_axis_1e-16_ohm_m2": 8.66, "resistivity_times_mean_free_path_along_worst_axis_1e-16_ohm_m2": 15.1}, "structure": {"cell": {"a": 4.082, "b": 12.293, "c": 6.951}, "sites": [["Pd", "4k", 0, 0, 0.2362], ["Pd", "8n", 0, 0.3314, 0.2418], ["Zn", "2b", 0.5, 0, 0], ["Zn", "4i", 0, 0.1669, 0], ["Zn", "4j", 0, 0.1723, 0.5], ["In", "2c", 0.5, 0, 0.5]], "relaxed_in": "r²SCAN", "starting_structure": "a calculated one from the Alexandria database"}, "ground_state": {"method": "r²SCAN", "program": "dft", "energy_above_hull_meV_per_atom": 17, "magnetic_order": "none"}, "notes_on_the_results": {"notes": ["The plasma frequency is 8.26 eV along c, 6.00 along b and 5.96 along a, with a root mean square of 6.83. On their own k-mesh, these sums have 0.23 states per eV and atom at the Fermi level.", "The resistivity times λ is 8.66 × 10⁻¹⁶ Ω m² along c, 14.5 along a and 15.1 along b, with a harmonic mean of 12.0."]}, "run_times": {"this_property": ["r²SCAN single point with band energies, 8 runs (12 atoms, 240 k-points): from 9 s (bands at 88 k-points) to 26 s (bands at 320 k-points) on 16 vCPUs (AMD EPYC), summing to 2.8 min.", "BoltzTraP2, band interpolation and Boltzmann transport, 4 runs (12 atoms, 7 bands): from 15 s (204 irreducible k-points) to 21 s (1,367 irreducible k-points) on 4 vCPUs (AMD EPYC), summing to 68 s.", "Together these used 49 vCPU-minutes."]}}